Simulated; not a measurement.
{"formula": "Rb2KYCl6", "space_group": "P2_1/c", "property": "Bader charges", "method": {"name": "r²SCAN+rVV10, with Bader's analysis of the density", "program": "our DFT code", "known_error": "In our tests on over 100 crystals, our DFT code's and VASP's mean charges of an element differed by 0.01 e in the median, and by about 0.3 e at most, in perchlorates, where our DFT code's match a calculation with all the electrons."}, "notes": ["A Bader charge is not an oxidation state: in a salt it's usually smaller, and in an alloy it also counts how the atoms share the space.", "Our own script averages the atoms' charges, and gives any maximum of the density on a bond between two like atoms of a non-metal or metalloid to those atoms.", "The remaining notes are on the crystal's structure and ground state.", "The gap of a halide in r²SCAN+rVV10 is typically 25 to 35% too narrow, by our tests."], "values": {"mean_charges_e": {"Rb": 0.88, "K": 0.85, "Y": 2.18, "Cl": -0.8}, "mean_basin_volumes_Å3": {"Rb": 28.8, "K": 20.4, "Y": 13.8, "Cl": 36.8}}, "structure": {"cell": {"a": 7.408, "b": 7.966, "c": 12.972, "beta": 123.9}, "sites": [["Rb", "4e", 0.222, 0.0757, 0.7496], ["K", "2a", 0, 0, 0], ["Y", "2d", 0.5, 0, 0.5], ["Cl", "4e", 0.1603, 0.1767, 0.4523], ["Cl", "4e", 0.2735, 0.7189, 0.4439], ["Cl", "4e", 0.3719, 0.0336, 0.2671]], "relaxed_in": "r²SCAN+rVV10", "starting_structure": "a calculated one from the Alexandria database"}, "ground_state": {"method": "r²SCAN+rVV10", "program": "our DFT code", "energy_above_hull_meV_per_atom": 9, "magnetic_order": "none"}, "run_times": {"this_property": ["Our DFT code, r²SCAN+rVV10 single point with Bader charges (20 atoms, 72 k-points): 22 s on 16 vCPUs (Intel Xeon)."]}}